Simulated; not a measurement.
{"formula": "NaVF3", "space_group": "Pnma", "property": "band gap", "method": {"name": "HSE06, without phonons or spin–orbit coupling", "program": "dft", "known_error": "In our tests on 44 magnetic insulators of 3d metals, HSE06 missed the measured gap, mostly an edge of absorption, by 0.7 eV on average, and was usually too wide."}, "notes": ["Excitations within a partly filled d shell can absorb light far below this gap.", "Coordinates of k are in the reciprocal axes of the conventional cell.", "The remaining notes are on the crystal's structure and ground state.", "r²SCAN+U can choose the wrong magnetic order, or give one to a crystal that really has none."], "caution": "The crystal's structure or ground state is in some doubt; see the notes after the results.", "structure": {"cell": {"a": 5.692, "b": 7.844, "c": 5.451}, "sites": [["Na", "4c", 0.0613, 0.25, 0.4822], ["V", "4a", 0, 0, 0], ["F", "4c", 0.4481, 0.25, 0.6193], ["F", "8d", 0.196, 0.5625, 0.6912]], "relaxed_in": "r²SCAN+U (U = 1 eV on V)", "starting_structure": "a calculated one from the Alexandria database"}, "values": {"band_gap_eV": 3.6, "gap_type": "indirect, but nearly direct", "valence_top_at": "zone-boundary point k = (0.5, 0.5, 0)", "conduction_bottom_at": "Γ", "least_direct_gap_eV": 3.62, "least_direct_gap_at": "Γ", "sizes_of_the_largest_moments_within_atomic_spheres_μB": {"V": 2.28}}, "ground_state": {"method": "r²SCAN+U", "program": "dft", "energy_above_hull_meV_per_atom": 0, "band_gap_eV": 2.63, "magnetic_order": "antiferromagnetic"}, "notes_on_the_results": {"notes": ["The remaining notes are on the crystal's structure and ground state.", "In rougher runs, whose k-points may differ, another magnetic order lies only 2.2 meV per V above the one that is given, and has a gap in r²SCAN+U that is about 0.3 eV narrower."]}, "run_times": {"this_property": ["HSE06 single point with band energies (20 atoms, 36 k-points, bands at 7 k-points, spin-polarised): 36 s on 16 vCPUs (AMD EPYC)."]}}